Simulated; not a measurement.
{"formula": "SrPd3Sn2", "space_group": "P6/mmm", "property": "Mössbauer parameters", "of": {"nucleus": "119Sn"}, "method": {"name": "r²SCAN", "program": "dft", "known_error": "In our tests its isomer shifts missed 27 measured ones by 0.12 mm/s on average, and its splittings were typically a quarter off, and too large for tin(II)."}, "notes": ["The parameters are for atoms at rest. Velocities are for the γ ray of 23.87 keV. The splitting has the sign of eQVzz, for the excited level's tabulated quadrupole moment Q of −132 mb (Stone, IAEA, INDC(NDS)-0833, 2021).", "The isomer shift is against CaSnO₃ or SnO₂, from the density at the nucleus by a straight line that is fitted to the measured shifts of 27 sites. How well it ranks similar crystals hasn't been tested.", "Spin–orbit coupling is left out, which can move the gradients at and beside Sn. In our tests it moved some heavy elements' by next to nothing, and Bi's in Bi₂Se₃ by over half."], "structure": {"cell": {"a": 5.984, "c": 4.169}, "sites": [["Sr", "1a", 0, 0, 0], ["Pd", "3g", 0.5, 0, 0.5], ["Sn", "2c", "1/3", "2/3", 0]], "relaxed_in": "r²SCAN", "starting_structure": "a calculated one from the Alexandria database"}, "values": {"sites": {"Sn": {"isomer_shift_mm_per_s": 1.71, "quadrupole_splitting_mm_per_s": 1.27, "Vzz_1e21_V_per_m2": -15.3, "asymmetry": 0, "Vzz_axis": "along c"}}}, "ground_state": {"method": "r²SCAN", "program": "dft", "energy_above_hull_meV_per_atom": 41, "magnetic_order": "none"}, "notes_on_the_results": {"notes": ["By Löwdin's projections, Sn's valence shell holds 1.32 s and 2.84 p electrons, of which the p orbital along the axis of Vzz holds 1.03 electrons, and the two across it 0.91 each on average. These counts move charge from anions to cations, so they compare only between sites with like neighbours, and to about 0.03 electron. In our tests an imbalance of under 0.2 electron followed the gradient poorly. In a few test crystals an s electron was worth about +3.6 mm/s of shift, and a p electron −0.4."]}, "run_times": {"this_property": ["r²SCAN single point with electric field gradients (6 atoms, 3,920 k-points): 10 s on 16 vCPUs (AMD EPYC).", "r²SCAN single point with electric field gradients (6 atoms, 1,815 k-points): 19 s on 4 vCPUs (AMD EPYC).", "r²SCAN single point (6 atoms, 768 k-points): 12 s on 4 vCPUs (AMD EPYC).", "Together these used 4.7 vCPU-minutes."]}}